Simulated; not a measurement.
{"formula": "GdOCl", "space_group": "P4/nmm", "property": "band gap and magnetic moments under pressure", "method": {"name": "r²SCAN, from cells of slightly less and more volume with the shape and atoms relaxed, at 0 K", "program": "our DFT code", "known_error": "In our tests of r²SCAN on nine mostly stiff crystals without moments, the gap's dE/d ln V was on average 1.0 eV from the measured one and its dE/dP 7 meV per GPa, though a soft crystal's error per GPa can be many times that, and those tests say nothing of a magnet's slopes."}, "notes": ["The remaining notes are on the crystal's structure and ground state.", "The gap in r²SCAN is typically 20 to 30% too narrow, by our tests.", "r²SCAN can choose the wrong magnetic order, or give one to a crystal that really has none."], "caution": "Some of these results are doubtful; see the notes after them.", "values": {"gap_slope_with_pressure_meV_per_GPa": 2.2, "gap_slope_with_log_volume_eV": -0.17, "least_direct_gap_slope_with_log_volume_eV": -0.17, "log_moment_slope_with_log_volume": 0.0, "hydrostatic_bulk_modulus_GPa": 76.5}, "structure": {"origin_choice": 2, "cell": {"a": 3.935, "c": 6.759}, "sites": [["Gd", "2c", 0.25, 0.25, 0.1703], ["O", "2a", 0.75, 0.25, 0], ["Cl", "2c", 0.25, 0.25, 0.6303]], "relaxed_in": "r²SCAN", "starting_structure": "a calculated one from the Materials Project"}, "ground_state": {"method": "r²SCAN", "program": "our DFT code", "energy_above_hull_meV_per_atom": 0, "band_gap_eV": 4.44, "magnetic_order": "antiferromagnetic"}, "repeats": [{"of": "a calculation under pressure", "report": ["This is VASP's calculation of the response to pressure, in r²SCAN, after the crystal was relaxed again.", "Under pressure: with 2% less and more volume (steps of 0.02 in ln V), and the shape and atoms relaxed, in the same magnetic order, the pressure changes by +1.64 and −1.45 GPa, which is a bulk modulus of 77.1 GPa.", "The r²SCAN gap changes by +12 meV when squeezed and by −9 meV when stretched, so dE/d ln V is −0.51 eV and dE/dP is 6.6 meV per GPa.", "The gap stays direct, so the least direct gap has the same slope.", "The integral of the spin density's size, which is 2.36 μB per atom, changes by −0.01% when squeezed and by +0.01% when stretched, so d ln m/d ln V is 0.00.", "To allow for noise, this repeat takes a kink 1.5 times as large as a first run would. It may leave a strained cell's shape less fully relaxed, and doesn't refine its search for the band edges."], "run_times": {"this_calculation": ["The learned potential PET-OMat, finite-difference Hessian to precondition DFT's relaxation, 4 runs (12 atoms): 10 to 11 s each on 4 vCPUs (AMD EPYC), summing to 42 s."]}}], "notes_on_the_results": {"notes": ["With 2% less and more volume (steps of 0.02 in ln V), and the shape and atoms relaxed, in the same magnetic order, the pressure changes by +1.69 and −1.37 GPa, which is a bulk modulus of 76.5 GPa. Each 1% of volume changes a by 0.16% and c by 0.68%.", "The r²SCAN gap changes by +3 meV when squeezed and by −4 meV when stretched, so dE/d ln V is −0.17 eV and dE/dP is 2.2 meV per GPa.", "The gap stays direct, so the least direct gap has nearly the same slope.", "The integral of the spin density's size, which is 2.36 μB per atom, changes by −0.01% when squeezed and by +0.01% when stretched, so d ln m/d ln V is 0.00.", "A slope of under 1 eV in the volume is within the method's error, so even its sign is unsure."]}, "run_times": {"this_property": ["Our DFT code, r²SCAN relaxation in a fixed cell, 7 runs (12 atoms, 196 k-points, spin-polarised): from 11 s (3 steps) to 19 s (4 steps) on 16 vCPUs (AMD EPYC), summing to 98 s.", "Our DFT code, r²SCAN single point with band energies, 3 runs (12 atoms, 196 k-points, bands at 24 k-points, spin-polarised): 9 to 11 s each on 16 vCPUs (AMD EPYC), summing to 30 s.", "Together these used 34 vCPU-minutes."]}}